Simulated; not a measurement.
{"formula": "MgHgTe2", "space_group": "I-42d", "property": "point defect", "of": {"defect": "Te vacancy"}, "method": {"name": "HSE06 supercell at one k-point, with the atoms held where r²SCAN+rVV10 left them after a search in PBEsol, and corrected for its size", "program": "VASP 6.6.1, with our DFT code for the band gap and the permittivities, and pydefect 0.10.1 for the correction", "known_error": "Seven anion vacancies' levels were 0.5 eV from measured ones on average."}, "notes": ["Charges from +2 to 0 were calculated, in a supercell of 48 atoms whose images lie 12.1 Å apart. There, at one mean-value k-point, away from Γ, VASP relaxed eight defect structures with PBEsol, and then, with r²SCAN+rVV10, the best at each charge that the defect held. A relaxation stops, often at its first step in the second functional, once it is predicted to gain under 4 meV more in the first or 8 meV in the second, and that gain is counted. One that runs out of steps may have up to 50 meV left. The size correction (after Kumagai and Oba) uses a static permittivity of 12.3 to 13.8 by axis.", "Only the nearest neighbours are listed, so longer bonds may be left out.", "The remaining notes are on the crystal's structure and ground state.", "The gap in r²SCAN+rVV10 is typically 20 to 30% too narrow, by our tests.", "With spin–orbit coupling a gap in r²SCAN+rVV10 is usually too narrow, so it needn't be nearer the real one than the gap without."], "caution": "Some of these results are doubtful; see the notes after them.", "values": {"host_band_gap_eV": 1.63, "stable_charges": null, "transition_levels": [{"charges": "+2/0", "above_valence_band_eV": 0.92, "below_conduction_band_eV": 0.72}]}, "structure": {"cell": {"a": 6.464, "c": 13.029}, "sites": [["Mg", "4a", 0, 0, 0], ["Hg", "4b", 0, 0, 0.5], ["Te", "8d", 0.2431, 0.25, 0.125]], "relaxed_in": "r²SCAN+rVV10", "starting_structure": "a calculated one from the Alexandria database"}, "ground_state": {"method": "r²SCAN+rVV10", "program": "our DFT code", "energy_above_hull_meV_per_atom": 15, "magnetic_order": "none"}, "notes_on_the_results": {"notes": ["VASP then ran HSE06 on three of the defect's structures and on the perfect cell, with the atoms held. Those are the states that were stable in r²SCAN or might become so, and the hybrid hasn't tested any other charge. The valence-band top is the perfect cell's highest level, moved by r²SCAN's step from its k-point to the true top, and the gap of 1.6 eV is HSE06's by our DFT code. These values leave out spin–orbit coupling, which narrows the ground state's gap by 0.24 eV.", "The study in r²SCAN has these doubts. A separate search, for the crystal's doping limits, found this defect lower, with a formation energy at the valence-band top of 4.13 eV at a charge of −2. So which charges are stable isn't settled, nor is any level or energy that this undercuts. The hybrid ran only on its structures, so a level beside a charge of −2 isn't settled here either.", "As the Fermi level rises through the gap, the defect's charge seems to go from +2 to 0. (+2/0) lies 0.92 eV above the valence-band top and 0.72 eV below the conduction-band bottom. It takes more than one electron at once (negative U), and there the charge +1 lies 0.62 eV higher. No negative state was found to be stable in the gap.", "Counting from the valence-band top, the study from r²SCAN+rVV10's energies, in the same gap, has (+2/0) at 0.67 eV.", "At a charge of +2, its 2 nearest Mg (at first 2.78 Å away) move about 0.7 Å outwards, and its 2 nearest Hg (at first 2.83 Å away) move about 0.7 Å outwards. At a charge of 0, one Hg atom nearby moves 1.8 Å towards the site, and then has 2 Mg at 3.06 to 3.33 Å and 3 Te at 3.32 to 3.65 Å.", "No run was made at a negative charge, since the search stops where PBEsol shows no level of the defect's own for more electrons, so such a state isn't ruled out.", "Another form of this crystal is 3 meV per atom lower, so this one may be unstable to a distortion that this supercell can't hold."]}, "run_times": {"this_property": ["Our DFT code, r²SCAN single point, 2 runs (8 atoms): 9 s (32 k-points) and 13 s (147 k-points) on 4 vCPUs (AMD EPYC).", "Our DFT code, r²SCAN single point with band energies, 3 runs (8 atoms): from 9 s (32 k-points, bands at 3 k-points) to 14 s (75 k-points, bands at 4 k-points) on 4 vCPUs (AMD EPYC), summing to 36 s.", "Our DFT code, HSE06 single point (8 atoms, 75 k-points): 50 s on 16 vCPUs (AMD EPYC).", "Our DFT code, r²SCAN DFPT Γ-point phonons, permittivity and Born charges with their ground state (8 atoms, 75 k-points, further k-points of its own for the field's response): 32 s on 16 vCPUs (AMD EPYC).", "pydefect, finite-size charge corrections, 11 runs: 2 to 4 s each on 4 vCPUs, summing to 26 s.", "Its runs, timed or not, include those on the perfect crystal, and the semilocal search for the defect's structures."]}}